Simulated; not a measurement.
{"formula": "Th6RuTe2", "space_group": "P-62m", "property": "orbital make-up of the electronic states", "method": {"name": "r²SCAN+rVV10, with Löwdin's projections of the states", "program": "our DFT code", "known_error": "In our tests on 61 crystals, our DFT code and VASP agreed within 0.05 eV on a centre and 1 point on a share nine times in ten, but another choice of orbitals often changes a share by 10 to 60% of itself, and typically moves a centre by 0.1 eV, or by 0.3 for an early metal's d and 0.7 for a metal's p."}, "notes": ["Our DFT code projects the states on free atoms' orbitals, made orthogonal by Löwdin's method, and our own script averages over energy, so counts and shares are approximate.", "A shell's centre is the mean energy of the middle 80% of its filled states, over all its element's atoms, and its marks are the means around their 10% and 90% points. Its count includes its share of the bonds, so a formally empty shell has one too.", "Energies are from the Fermi level, and states are counted down to −12 eV, or −17 for Th 6d, Te 5s and Te 5p. A shell may have gaps between its marks, so its centre is a mean and needn't be a level. Weight in a distant band can pull a mark far out, and the centre too.", "Densities of states are of both spins, and are converged to about 5%, except beside narrow peaks and in dips. Those at the Fermi level are averaged over about 0.1 eV, so beside a steep edge they take in its tail.", "The rest of the states lies in shells that aren't named, such as most elements' outer s, or in no orbital, as between the atoms. Most metals' empty p shells aren't projected on, so their neighbours' counts and shares take in part of that weight.", "The d shell of Th is wide enough to take in part of the neighbours' states, so its weight in the filled states and at the Fermi level can be too high.", "The f shell of Th is empty in the free atom, so its count is mixed in from other states, and its weight in the filled states and at the Fermi level depends much on the projection.", "These states are calculated without spin–orbit coupling, which would split Te 5p, Th 5f and Th 6d."], "values": {"filled_shells": {"Th 6d": {"electrons_per_atom": 2.9, "centre_eV": -1.99, "lower_mark_eV": -5.1, "upper_mark_eV": -0.3}, "Th 5f": {"electrons_per_atom": 0.5, "centre_eV": -1.31, "lower_mark_eV": -3.8, "upper_mark_eV": -0.1}, "Ru 4d": {"electrons_per_atom": 7.2, "centre_eV": -2.53, "lower_mark_eV": -3.2, "upper_mark_eV": -1.3}, "Te 5s": {"electrons_per_atom": 1.5, "centre_eV": -12.47, "lower_mark_eV": -12.8, "upper_mark_eV": -11.0}, "Te 5p": {"electrons_per_atom": 4.0, "centre_eV": -4.47, "lower_mark_eV": -5.5, "upper_mark_eV": -2.6}}, "states_at_the_fermi_level_per_eV_per_atom": 1.02, "mean_states_per_eV_per_atom_in_ranges_from_the_fermi_level": {"−1.5 to 0 eV": 0.94, "−0.3 to 0 eV": 1.01, "0 to 0.3 eV": 0.99, "0 to 1.5 eV": 1.33}, "shares_at_the_fermi_level_percent": {"Th 6d": 55, "Th 5f": 25, "Ru 4d": 5, "Te 5p": 3, "the rest": 11}, "states_at_the_fermi_level_per_eV_per_atom_of_its_element": {"Th 6d": 0.85, "Th 5f": 0.39, "Ru 4d": 0.48, "Te 5s": 0.019, "Te 5p": 0.12}}, "structure": {"cell": {"a": 8.743, "c": 3.871}, "sites": [["Th", "3f", 0.4174, 0, 0], ["Th", "3g", 0.7576, 0, 0.5], ["Ru", "1a", 0, 0, 0], ["Te", "2d", "1/3", "2/3", 0.5]], "relaxed_in": "r²SCAN+rVV10", "starting_structure": "a calculated one from the Alexandria database"}, "ground_state": {"method": "r²SCAN+rVV10", "program": "our DFT code", "energy_above_hull_meV_per_atom": 12, "magnetic_order": "none"}, "notes_on_the_results": {"notes": ["Within 1.5 eV of the Fermi level the density of states, per eV and atom and averaged over about 0.1 eV, is highest (2.37) at the upper end of that range. Within 1.5 eV of the Fermi level it is lowest (0.58) at −0.75 eV."]}, "run_times": {"this_property": ["Our DFT code, r²SCAN+rVV10 single point with density of states (9 atoms, 225 k-points, 1,377-point k-mesh for the density of states): 27 s on 16 vCPUs (AMD EPYC)."]}}